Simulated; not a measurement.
{"formula": "LaNbO4", "space_group": "C2/c", "property": "point defect", "of": {"defect": "Ti on Nb's site"}, "method": {"name": "HSE06 supercell at one k-point, with the atoms held where r²SCAN left them after a search in PBEsol, and corrected for its size", "program": "VASP 6.6.1, with our DFT code for the band gap and the permittivities, and pydefect 0.10.1 for the correction", "known_error": "Only two deep acceptors' levels were checked, which were 0.06 and 0.13 eV deeper than measured."}, "notes": ["Charges from +3 to −1 were calculated, in a supercell of 60 atoms whose images lie 10.3 Å apart. There, at one mean-value k-point, away from Γ, VASP relaxed 15 defect structures with PBEsol, and then, with r²SCAN, the best at each charge that the defect held. A relaxation stops, often at its first step in the second functional, once it is predicted to gain under 4 meV more in the first or 8 meV in the second, and that gain is counted. One that runs out of steps may have up to 50 meV left. The size correction (after Kumagai and Oba) uses a static permittivity of 14 to 41 by axis.", "Where Ti has a partly filled d or f shell, its levels are less sure, since its structures and spins are r²SCAN's, and a hybrid too can misplace such a shell.", "This Ti has no valence electron left to give once the defect's charge is −1, so at +1 the further holes are on the host's atoms, some of which may have formed a new bond. Only the nearest neighbours are listed, so longer bonds may be left out.", "In such a compound of Nb, HSE06's gap may be too wide as well as too narrow, and the levels' depths err with it.", "The remaining notes are on the crystal's structure and ground state.", "In a wide-gap oxide of Ti, V, Nb, Ta, Mo or W, the gap in r²SCAN is typically 0 to 15% below the measured edge of absorption, by our tests."], "caution": "Some of these results are doubtful; see the notes after them.", "values": {"host_band_gap_eV": 5.37, "stable_charges": [2, 1, -1], "transition_levels": [{"charges": "+2/+1", "above_valence_band_eV": 0.85, "below_conduction_band_eV": 4.51}, {"charges": "+1/-1", "above_valence_band_eV": 1.25, "below_conduction_band_eV": 4.12}]}, "structure": {"cell": {"a": 7.401, "b": 11.563, "c": 5.241, "beta": 131.53}, "sites": [["La", "4e", 0, 0.1287, 0.25], ["Nb", "4e", 0, 0.6069, 0.25], ["O", "8f", 0.1497, 0.2949, 0.6602], ["O", "8f", 0.2386, 0.4665, 0.179]], "relaxed_in": "r²SCAN", "starting_structure": "a measured one from the Crystallography Open Database"}, "ground_state": {"method": "r²SCAN", "program": "our DFT code", "energy_above_hull_meV_per_atom": 0, "magnetic_order": "none"}, "notes_on_the_results": {"notes": ["VASP then ran HSE06 on four of the defect's structures and on the perfect cell, with the atoms held. Those are the states that were stable in r²SCAN or might become so, and the hybrid hasn't tested any other charge. The valence-band top is the perfect cell's highest level, moved by r²SCAN's step from its k-point to the true top, and the gap of 5.4 eV is HSE06's by our DFT code.", "As the Fermi level rises through the gap, the defect's charge goes from +2 to +1, then −1. (+2/+1) lies 0.85 eV above the valence-band top and 4.51 eV below the conduction-band bottom. (+1/−1) lies 1.25 eV above the valence-band top and 4.12 eV below the conduction-band bottom. It takes more than one electron at once (negative U), and there the charge 0 lies 0.25 eV higher.", "Counting from the valence-band top, the study from r²SCAN's energies, in the same gap, has (+2/+1) at 0.90 eV; (+1/−1) at 1.15 eV.", "At a charge of −1, it has 4 O at 1.82 to 1.90 Å, where Nb had 4 O at 1.85 to 1.91 Å. At a charge of +1, it has 6 O at 1.88 to 2.08 Å, where Nb had 4 O at 1.85 to 1.91 Å, and lies 0.5 Å off the site, and 2 O atoms have moved 0.7 Å off their sites. At a charge of +2, with one unpaired electron and 87% of the atoms' spin on two O, it has 6 O at 1.84 to 2.06 Å, where Nb had 4 O at 1.85 to 1.91 Å, and lies 0.7 Å off the site, and one O atom has moved 1.2 Å off its site.", "At a charge of +2, HSE06 leaves a force of 1.8 eV/Å, net of any in the perfect cell, on an atom, so that state might gain up to some tenths of an eV by relaxing."]}, "run_times": {"this_property": ["Our DFT code, r²SCAN single point (12 atoms, 60 k-points): 9 s on 4 vCPUs (AMD EPYC).", "Our DFT code, HSE06 single point with band energies (12 atoms, 32 k-points, bands at 6 k-points): 83 s on 16 vCPUs (AMD EPYC).", "Our DFT code, r²SCAN single point with band energies (12 atoms, 128 k-points, bands at 4 k-points): 12 s on 4 vCPUs (AMD EPYC).", "Our DFT code, r²SCAN DFPT Γ-point phonons, permittivity and Born charges with their ground state (12 atoms, 60 k-points, further k-points of its own for the field's response): 13 s on 16 vCPUs (AMD EPYC).", "Our DFT code, r²SCAN DFPT Γ-point phonons with their ground state (12 atoms, 224 k-points): 48 s on 16 vCPUs (Intel Xeon).", "pydefect, finite-size charge corrections, 19 runs: 2 to 3 s each on 4 vCPUs (AMD EPYC), summing to 48 s.", "Its runs, timed or not, include those on the perfect crystal, and the semilocal search for the defect's structures."]}}